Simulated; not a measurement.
{"formula": "Rb2HfI4Br2", "space_group": "I4/mmm", "property": "electric field gradients and quadrupole couplings", "method": {"name": "r²SCAN+rVV10", "program": "dft", "known_error": "In our tests on 74 crystals, 83 quadrupole couplings of various elements lay typically 10% from the measured ones, and within 25% four times in five, though small ones can be far off."}, "notes": ["The gradients are for atoms at rest. Vzz is the tensor's principal value of largest size. A coupling is the size of eQVzz/h, for the isotope's tabulated quadrupole moment Q (Stone, IAEA, INDC(NDS)-0833, 2021).", "Spin–orbit coupling is left out, which can move the gradients at and beside Hf and I. In our tests it moved some heavy elements' by next to nothing, and Bi's in Bi₂Se₃ by over half.", "The remaining notes are on the crystal's structure and ground state.", "The gap of a halide in r²SCAN+rVV10 is typically 25 to 35% too narrow, by our tests.", "With spin–orbit coupling a gap in r²SCAN+rVV10 is usually too narrow, so it needn't be nearer the real one than the gap without."], "structure": {"cell": {"a": 8.149, "c": 10.539}, "sites": [["Rb", "4d", 0, 0.5, 0.25], ["Hf", "2a", 0, 0, 0], ["I", "8h", 0.2479, 0.2479, 0], ["Br", "4e", 0, 0, 0.2443]], "relaxed_in": "r²SCAN+rVV10", "starting_structure": "a calculated one, made by putting other elements into a structure from the Materials Project or the Crystallography Open Database and relaxing it with the learned potential PET-OMat"}, "values": {"sites": {"Rb": {"Vzz_1e21_V_per_m2": -0.3, "asymmetry": 0.0, "isotope": "87Rb", "quadrupole_coupling_size_MHz": 0.979, "highest_NQR_line_MHz": 0.489}, "Hf": {"Vzz_1e21_V_per_m2": -15.5, "asymmetry": 0.0, "isotope": "177Hf", "quadrupole_coupling_size_MHz": 1262, "highest_NQR_line_MHz": 270}, "I": {"Vzz_1e21_V_per_m2": 20.7, "asymmetry": 0.26, "isotope": "127I", "quadrupole_coupling_size_MHz": 345, "highest_NQR_line_MHz": 102}, "Br": {"Vzz_1e21_V_per_m2": 11.1, "asymmetry": 0.0, "Vzz_axis": "along c (towards a neighbouring Hf)", "isotope": "79Br", "quadrupole_coupling_size_MHz": 82.6, "highest_NQR_line_MHz": 41.3}}}, "ground_state": {"method": "r²SCAN+rVV10", "program": "dft", "energy_above_hull_meV_per_atom": 8, "magnetic_order": "none"}, "notes_on_the_results": {"notes": ["By Löwdin's projections, Br's p orbital along the axis of Vzz holds 1.73 electrons, and the two across it 1.85 each on average. These counts move charge from anions to cations, so they compare only between sites with like neighbours, and to about 0.03 electron. In our tests an imbalance of under 0.2 electron followed the gradient poorly.", "The remaining notes are on the crystal's structure and ground state.", "The crystal's relaxation began in space group I4/m with 9 atoms in the primitive cell, and ended within 0.03 Å of the higher symmetry of space group I4/mmm."]}, "run_times": {"this_property": ["r²SCAN+rVV10 single point with electric field gradients (9 atoms, 5×5×5 k-mesh): 20 s on 4 vCPUs (Intel Xeon).", "r²SCAN+rVV10 single point (9 atoms, 5×5×5 k-mesh): 21 s on 4 vCPUs (Intel Xeon).", "Together these used 2.7 vCPU-minutes."]}}